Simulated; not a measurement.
{"formula": "BaMoO4", "space_group": "I4_1/a", "property": "relaxed structure and ground state", "method": {"name": "PBEsol", "program": "dft", "in_general": "The crystal is relaxed with density functional theory in a plane-wave PAW code, using PBEsol, a GGA functional, with spin. DFT starts from a learned potential's guess (PET-MAD or PET-OMat) where that lies near the starting structure, and from the starting structure too where the guess goes far. A few collinear magnetic orders are tried wherever a moment survives, and the relaxation keeps the starting symmetry unless such an order lowers it. All this is at 0 K, for perfectly ordered crystals, without zero-point energy, spin–orbit coupling, a Hubbard U or long-range dispersion forces."}, "values": {"volume_Å3_per_atom": 16.36, "density_g_per_cm3": 5.03, "formation_energy_eV_per_atom": -2.596, "band_gap_eV": 4.05, "least_direct_gap_eV": 4.05, "magnetic_order": "none"}, "structure": {"origin_choice": 2, "cell": {"a": 5.574, "c": 12.637}, "sites": [["Ba", "4a", 0, 0.25, 0.125], ["Mo", "4b", 0, 0.25, 0.625], ["O", "16f", 0.1238, 0.0167, 0.7033]], "relaxed_in": "PBEsol", "starting_structure": "a measured one from the Crystallography Open Database", "before_relaxation": {"space_group": "I4_1/a", "origin_choice": 2, "cell": {"a": 5.585, "c": 12.829}, "sites": [["Ba", "4a", 0, 0.25, 0.125], ["Mo", "4b", 0, 0.25, 0.625], ["O", "16f", 0.1146, 0.0217, 0.7]]}}, "measured": ["Measured at 298 K: a = 5.585 Å and c = 12.829 Å (Nogueira et al., Journal of Applied Crystallography, 2013; COD 2300459). The relaxed volume is 1.9% smaller. In the measured cell, the relaxed fractional coordinates put every atom within 0.08 Å of its measured place."], "notes_on_the_results": {"notes": ["Relaxed BaMoO₄: space group I4_1/a, 12 atoms in the primitive cell, 16.36 Å³ per atom, 5.03 g/cm³", "Neighbours: Ba has 8 O (4 at 2.72 and 4 at 2.75 Å) [BaO₈ triangular dodecahedron]. Mo has 4 O at 1.77 Å [MoO₄ tetrahedron]. O has 1 Mo at 1.77 Å and 2 Ba at 2.72 and 2.75 Å. The shortest Ba–Mo distance is 3.94 Å.", "Formation energy: −2.596 eV per atom, from bcc Ba (space group Im-3m), bcc Mo (space group Im-3m) and O₂ molecules.", "Magnetism: no moments survive from a start with parallel spins.", "Band gap (PBEsol): 4.05 eV, direct, at Γ."]}, "run_times": {"this_calculation": ["PBEsol single point, 2 runs (12 atoms): 4 s (200 k-points) and 20 s (4×4×4 k-mesh, spin-polarised) on 4 vCPUs (Intel Xeon).", "PBEsol relaxation (12 atoms, 4×4×4 k-mesh, 6 steps): 12 s on 4 vCPUs (Intel Xeon).", "PBEsol single point with band energies, 2 runs (12 atoms, 4×4×4 k-mesh): 2 s (bands at 3 k-points) and 5 s (bands at 44 k-points) on 4 vCPUs (Intel Xeon).", "Together these used 2.9 vCPU-minutes."]}}